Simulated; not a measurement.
{"formula": "RbSiHSe3", "space_group": "C2/m", "property": "spin–orbit splittings at the band edges", "method": {"name": "r²SCAN with spin–orbit coupling", "program": "dft", "known_error": "In our tests on 11 semiconductors with no atom heavier than tellurium, r²SCAN's split-off energies were typically 5% under the measured ones (in Carrier and Wei, arXiv:cond-mat/0403409), while its gaps are usually too narrow, and its spin splittings have had only one test against measurement (Sakano et al., arXiv:1205.3005)."}, "notes": ["The bands, and so the gap, were made self-consistent with spin–orbit coupling, with no atom moved.", "The crystal has an inversion, which with time reversal keeps every level twofold, so no band's spins are split.", "Coordinates of k are in the reciprocal axes of the conventional cell.", "The remaining notes are on the crystal's structure and ground state.", "The gap in r²SCAN+rVV10 is typically 20 to 30% too narrow, by our tests."], "values": {"r²SCAN_gap_without_the_coupling_eV": 2.22, "r²SCAN_gap_with_the_coupling_eV": 2.17, "valence_top_at": "zone-boundary point k = (0, 0, 0.5)", "conduction_bottom_at": "zone-boundary point k = (0, 0, 0.5)", "valence_spin_splitting_meV": 0, "valence_spin_splitting_coefficient_α_eV_Å": 0, "conduction_spin_splitting_meV": 0, "conduction_spin_splitting_coefficient_α_eV_Å": 0}, "structure": {"cell": {"a": 13.211, "b": 7.435, "c": 6.578, "beta": 110.47}, "sites": [["Rb", "4i", 0.1484, 0, 0.7606], ["Si", "4i", 0.4353, 0, 0.6478], ["H", "4g", 0, 0.2439, 0], ["Se", "4i", 0.3795, 0, 0.274], ["Se", "8j", 0.1157, 0.241, 0.2418]], "relaxed_in": "r²SCAN+rVV10", "starting_structure": "a calculated one from the Alexandria database"}, "ground_state": {"method": "r²SCAN+rVV10", "program": "dft", "energy_above_hull_meV_per_atom": 20, "magnetic_order": "none"}, "notes_on_the_results": {"notes": ["Without the coupling, neither edge is a threefold level that lies clear of the other bands, so no split-off energy is given."]}, "run_times": {"this_property": ["r²SCAN single point, 2 runs (12 atoms): 11 s (32 k-points) and 22 s (135 k-points) on 4 vCPUs (Intel Xeon).", "r²SCAN single point with band energies (12 atoms, 32 k-points, bands at 93 k-points): 13 s on 16 vCPUs (Intel Xeon).", "r²SCAN single point with band energies (12 atoms, 32 k-points, bands at 23 k-points): 15 s on 4 vCPUs (Intel Xeon).", "r²SCAN+SOC single point with band energies (12 atoms, 32 k-points, with a search for the band edges over many further k-points): 34 s on 16 vCPUs (Intel Xeon).", "Together these used 16 vCPU-minutes."]}}